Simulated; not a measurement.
{"material": "amorphous SiO₂/largely crystalline HfO₂ with an oxide layer of 50% La and 50% Nb, at 10.9×10¹⁴ cations/cm²", "family": "thinner and thicker dipole layers between amorphous silica and largely crystalline hafnia", "design": {"dopant": "La", "codopant": "Nb", "share": 50, "cations": 12}, "added_cations_1e14_per_cm2": {"La": 5.44, "Nb": 5.44}, "method": "Learned potentials made this structure. NEP89 quenched the two films, and PET-MAD relaxed them, and then, with every mass set to 25 u, melted the middle of the stack at 5000 K, held it at 3200 K for 4.5 ps, cooled it to 1400 K in 9 ps and then to 100 K, and relaxed it. r²SCAN at 500 eV (PAW, Γ point, dipole correction) then relaxed it for up to 12 steps, towards 0.12 eV/Å. Atoms tagged 0 stayed where the potentials put them, and those tagged 2 moved as one body. The undoped stacks' and crystalline oxides' values were calculated beforehand in the DFT code, with the same PAW files. A threshold shift is the vacuum step of a blank, which is the same stack with a layer of HfO₂, less this stack's. The blank's layer has as many cations as this one. What HSE06 adds to the blank is taken from a blank with eight. No cell was tested for whether bonds still join the silica to the hafnia.", "check_against_measurements": "At this dose the method failed its check. With La, Al and Y, mean shifts from the blank were 0.37 V off, where predicting no shift gives 0.29, though the three came out in the measured order. From the stack with no layer, which wasn't the check's zero, they were 0.20 V off. The measured values were interpolated or scaled from other doses, and the other elements and quantities are unchecked at this one. Measured with La alone, in other stacks: −55 mV for each 10¹⁴/cm² (Suarez-Segovia et al., IEEE Electron Device Letters), and −0.35 V from a cap of unknown dose (Sato et al., VLSI Symposium 2008). No measured shift was compared for Nb.", "limits": "There is no silicon channel, gate metal or fixed charge, and the layer was put at the interface by hand. The potentials have no explicit long-range electrostatics. PET-MAD's energies favour large dipoles more than r²SCAN's do, so it probably exaggerates differences between layers. The slab's free faces can set its gap. The melt's height is fixed by an assumed volume for each oxide, which the added thickness mostly repeats.", "note": "This is one small glass. Its step scatters from glass to glass by 0.6 to 1.2 V, depending on the layer, so only the mean of many is a prediction. A state's shares are as the DFT code divides it among the atoms, and another division would give other shares.", "zero_of_the_shifts": "The blank only adds HfO₂ to HfO₂, which should shift nothing, yet its vacuum step lies 0.41 ± 0.05 V from that of the stack with no layer, for an unknown cause. So the zero of these shifts is unsure by about that much, and those from the blank were mostly more negative than the measured ones.", "threshold_shift_of_all_cells_V": {"mean": -0.447, "standard_error": 0.075, "cells": 128, "mean_from_the_stack_with_no_layer": -0.037}, "r2SCAN": {"vacuum_step_hafnia_less_silica_eV": -0.328, "slab_gap_eV": 2.81, "highest_filled_state_shares": {"O": 0.95, "Si": 0.0, "Hf": 0.05, "La": 0.0, "Nb": 0.0}, "lowest_empty_state_shares": {"O": 0.31, "Si": 0.01, "Hf": 0.02, "La": 0.02, "Nb": 0.64}, "threshold_shift_V": -1.546, "largest_force_left_eV_per_angstrom": 0.201, "dopants": {"La": {"effective_coordination_number": 5.58, "oxygen_bond_angstrom": 2.454, "share_of_its_oxygens_on_Si": 0.23, "share_of_its_oxygens_on_Hf": 0.53}, "Nb": {"effective_coordination_number": 4.41, "oxygen_bond_angstrom": 1.908, "share_of_its_oxygens_on_Si": 0.16, "share_of_its_oxygens_on_Hf": 0.44}}, "Si_O_Si_bridges": 42, "oxygens_on_one_Si": 11, "O_O_bonds": 0}, "structure_from_the_learned_potentials": {"cell_angstrom": [10.5, 10.5, 31.0], "elements": "O O O O Si O O Si O Si O Si O O O O O Si Si O O Si Si Si O Si O O O Si O O O Si Si O O O Si O Si O O Si O Si O O Si O O O O O Si O O O O O O Si O Si Si O O O Si O O Si O O Hf O O O O O Hf O Hf Hf O O O Hf Hf O Hf Hf O O Hf Hf O O O O O O O O O Hf O O Hf Hf O O O O O O O Hf O O O Hf Hf Hf O Hf Hf O O O Hf O O O Hf O O O Hf O Hf O Hf O O La O O O O Nb Nb O O La O La O O La La O Nb O O O O La O O O O O Nb O O O Nb O Nb", "tags": "111010101100111010101010011111110101000001110000000000011001110011110001112212122212112122222111111122121221212212112121112111222212211221112122111111111111111111111111111111111111", "positions_angstrom": [[3.226, 8.593, 9.522], [7.86, 8.293, 9.779], [0.437, 1.044, 15.952], [5.884, 2.443, 5.528], [1.825, 5.522, 10.252], [0.564, 1.267, 5.443], [7.356, 1.044, 12.235], [8.22, 1.629, 8.328], [0.695, 9.298, 9.603], [2.87, 6.894, 12.87], [4.979, 0.571, 7.294], [3.121, 4.092, 7.711], [7.658, 8.804, 12.472], [9.86, 1.855, 12.3], [5.349, 4.106, 13.941], [8.508, 2.124, 5.289], [9.356, 10.197, 11.024], [9.2, 8.319, 5.906], [1.746, 8.259, 8.976], [8.0, 7.351, 5.3], [5.556, 0.862, 9.879], [5.835, 0.018, 8.547], [8.603, 8.539, 11.184], [1.862, 1.843, 8.806], [3.276, 1.653, 5.66], [4.595, 7.765, 9.081], [8.417, 1.968, 9.921], [2.918, 4.82, 9.224], [3.111, 8.446, 12.412], [2.851, 10.05, 12.557], [1.307, 6.827, 9.508], [0.646, 1.429, 9.843], [7.012, 6.582, 7.576], [9.398, 5.742, 10.792], [3.934, 6.487, 6.198], [5.164, 6.723, 10.141], [9.583, 1.3, 7.525], [5.411, 6.386, 5.504], [4.66, 1.943, 6.478], [0.157, 7.94, 5.256], [6.974, 6.236, 5.975], [1.377, 10.381, 11.919], [3.134, 1.868, 9.77], [8.68, 1.323, 11.367], [1.915, 0.639, 7.714], [9.534, 1.0, 5.922], [1.792, 3.168, 7.843], [2.84, 7.321, 5.339], [8.152, 7.243, 8.537], [7.395, 0.229, 8.14], [2.162, 9.77, 5.453], [4.149, 7.168, 7.64], [7.429, 4.682, 5.657], [3.195, 5.057, 6.423], [1.643, 8.293, 5.836], [4.304, 6.399, 13.519], [8.908, 5.999, 9.252], [9.048, 9.944, 5.654], [7.467, 2.858, 7.57], [9.636, 7.322, 11.423], [4.938, 2.978, 11.344], [4.78, 5.36, 14.748], [4.41, 3.12, 7.567], [1.981, 0.748, 6.068], [4.412, 1.617, 10.737], [1.66, 2.758, 14.176], [5.624, 8.958, 8.726], [2.658, 5.872, 11.616], [7.337, 3.072, 5.962], [9.196, 7.953, 7.508], [1.437, 8.235, 7.433], [0.511, 0.004, 10.59], [5.475, 8.81, 19.671], [3.083, 0.543, 16.714], [2.172, 0.597, 25.316], [0.42, 6.996, 25.74], [0.83, 9.075, 17.234], [2.176, 9.844, 23.732], [0.734, 0.678, 21.556], [5.673, 9.851, 23.728], [9.171, 0.599, 25.314], [5.673, 7.324, 23.929], [9.291, 4.938, 21.715], [5.672, 0.601, 25.312], [8.716, 1.099, 21.07], [8.803, 0.416, 14.599], [5.672, 2.074, 23.922], [9.501, 9.738, 21.381], [7.423, 8.438, 24.212], [7.423, 4.556, 25.685], [5.672, 5.851, 25.317], [0.424, 3.184, 24.214], [3.924, 4.555, 25.688], [0.49, 5.96, 21.664], [7.242, 7.774, 20.156], [1.038, 7.696, 18.729], [3.865, 3.269, 22.065], [9.478, 3.981, 19.833], [5.76, 0.244, 14.418], [2.855, 8.714, 19.514], [0.422, 4.554, 25.685], [9.173, 7.319, 23.919], [9.837, 6.848, 18.459], [7.426, 6.998, 25.739], [4.477, 8.781, 16.888], [7.423, 3.188, 24.211], [2.172, 7.317, 23.926], [7.587, 8.776, 21.955], [3.921, 8.436, 24.216], [10.386, 2.141, 20.524], [7.423, 9.806, 25.687], [0.421, 9.803, 25.682], [7.063, 4.316, 18.341], [2.172, 2.067, 23.924], [3.678, 8.389, 21.994], [4.62, 6.525, 18.217], [3.92, 6.997, 25.744], [5.604, 4.478, 21.628], [9.174, 2.07, 23.924], [5.908, 6.298, 20.735], [3.788, 5.691, 21.718], [2.011, 4.768, 21.57], [3.922, 3.187, 24.214], [4.081, 7.197, 20.398], [7.473, 3.881, 22.132], [2.113, 9.678, 21.425], [2.172, 5.847, 25.317], [5.672, 4.602, 23.73], [3.922, 1.747, 25.74], [3.924, 9.805, 25.689], [3.667, 2.254, 20.248], [7.421, 1.748, 25.737], [9.17, 9.847, 23.729], [2.506, 0.896, 19.068], [3.996, 10.039, 18.444], [9.173, 4.596, 23.728], [0.422, 1.745, 25.743], [0.514, 8.623, 22.22], [3.256, 5.176, 17.894], [7.293, 6.952, 18.192], [9.172, 5.85, 25.311], [8.349, 9.362, 19.585], [0.423, 8.433, 24.211], [2.175, 4.596, 23.733], [0.414, 9.202, 19.932], [0.908, 4.944, 15.465], [9.65, 3.388, 14.69], [4.159, 3.596, 18.715], [5.182, 0.971, 19.035], [2.364, 6.063, 19.611], [6.212, 2.607, 18.245], [8.767, 5.238, 18.512], [3.955, 0.531, 11.89], [7.198, 8.861, 16.234], [6.15, 0.342, 21.38], [1.755, 6.844, 14.031], [5.838, 5.03, 11.608], [8.187, 5.063, 11.581], [3.598, 4.92, 15.762], [4.132, 2.011, 14.816], [2.353, 8.716, 15.669], [0.237, 3.411, 22.12], [1.548, 1.583, 17.461], [9.62, 4.687, 17.031], [2.751, 10.44, 14.099], [3.797, 0.501, 21.304], [0.36, 4.924, 10.749], [9.04, 10.196, 17.536], [1.855, 3.214, 20.218], [7.655, 1.516, 18.042], [1.835, 6.533, 17.036], [5.771, 2.781, 20.467], [5.857, 6.307, 15.558], [7.332, 10.314, 13.719], [8.457, 6.237, 20.495], [1.87, 3.367, 17.122], [5.459, 2.482, 16.577], [0.002, 1.944, 14.218], [10.498, 1.449, 18.568], [6.046, 7.583, 16.931]]}, "structure_after_r2SCAN": {"cell_angstrom": [10.5, 10.5, 31.0], "elements": "O O O O Si O O Si O Si O Si O O O O O Si Si O O Si Si Si O Si O O O Si O O O Si Si O O O Si O Si O O Si O Si O O Si O O O O O Si O O O O O O Si O Si Si O O O Si O O Si O O Hf O O O O O Hf O Hf Hf O O O Hf Hf O Hf Hf O O Hf Hf O O O O O O O O O Hf O O Hf Hf O O O O O O O Hf O O O Hf Hf Hf O Hf Hf O O O Hf O O O Hf O O O Hf O Hf O Hf O O La O O O O Nb Nb O O La O La O O La La O Nb O O O O La O O O O O Nb O O O Nb O Nb", "tags": "111010101100111010101010011111110101000001110000000000011001110011110001112212122212112122222111111122121221212212112121112111222212211221112122111111111111111111111111111111111111", "positions_angstrom": [[3.25, 8.652, 9.473], [7.866, 8.26, 9.803], [0.554, 1.354, 15.869], [5.884, 2.443, 5.528], [1.872, 5.551, 10.229], [0.564, 1.267, 5.443], [7.359, 0.906, 12.268], [8.22, 1.629, 8.328], [0.71, 9.327, 9.583], [2.977, 7.056, 12.732], [4.979, 0.571, 7.294], [3.121, 4.092, 7.711], [7.781, 8.785, 12.532], [9.842, 1.887, 12.213], [5.38, 4.273, 13.751], [8.508, 2.124, 5.289], [9.365, 10.192, 10.983], [9.2, 8.319, 5.906], [1.762, 8.296, 8.971], [8.0, 7.351, 5.3], [5.536, 0.838, 9.878], [5.835, 0.018, 8.547], [8.636, 8.548, 11.203], [1.862, 1.843, 8.806], [3.276, 1.653, 5.66], [4.604, 7.796, 9.062], [8.383, 1.939, 9.921], [2.945, 4.831, 9.203], [3.205, 8.59, 12.24], [2.849, 10.156, 12.489], [1.353, 6.852, 9.484], [0.628, 1.461, 9.803], [7.012, 6.582, 7.576], [9.47, 5.776, 10.75], [3.934, 6.487, 6.198], [5.173, 6.763, 10.117], [9.583, 1.3, 7.525], [5.411, 6.386, 5.504], [4.66, 1.943, 6.478], [0.157, 7.94, 5.256], [6.974, 6.236, 5.975], [1.379, 10.447, 11.862], [3.142, 1.881, 9.747], [8.601, 1.279, 11.393], [1.915, 0.639, 7.714], [9.534, 1.0, 5.922], [1.792, 3.168, 7.843], [2.84, 7.321, 5.339], [8.152, 7.243, 8.537], [7.395, 0.229, 8.14], [2.162, 9.77, 5.453], [4.149, 7.168, 7.64], [7.429, 4.682, 5.657], [3.195, 5.057, 6.423], [1.643, 8.293, 5.836], [4.426, 6.615, 13.366], [8.945, 5.995, 9.213], [9.048, 9.944, 5.654], [7.467, 2.858, 7.57], [9.714, 7.344, 11.364], [4.983, 3.043, 11.252], [4.879, 5.55, 14.565], [4.41, 3.12, 7.567], [1.981, 0.748, 6.068], [4.433, 1.675, 10.701], [1.683, 2.916, 13.997], [5.655, 8.952, 8.674], [2.71, 5.951, 11.569], [7.337, 3.072, 5.962], [9.196, 7.953, 7.508], [1.437, 8.235, 7.433], [0.48, 0.041, 10.554], [5.617, 9.225, 19.494], [3.258, 0.89, 16.53], [2.366, 1.066, 25.06], [0.614, 7.465, 25.484], [1.009, 9.362, 17.038], [2.37, 10.313, 23.476], [0.901, 1.119, 21.307], [5.867, 10.32, 23.472], [9.365, 1.068, 25.058], [5.867, 7.794, 23.673], [9.484, 5.413, 21.467], [5.866, 1.07, 25.056], [8.884, 1.546, 20.831], [8.912, 0.589, 14.588], [5.866, 2.544, 23.666], [9.678, 10.178, 21.133], [7.617, 8.907, 23.956], [7.617, 5.025, 25.429], [5.866, 6.32, 25.061], [0.618, 3.653, 23.958], [4.118, 5.024, 25.432], [0.69, 6.412, 21.301], [7.403, 8.224, 19.902], [1.17, 8.031, 18.575], [4.043, 3.729, 21.797], [9.648, 4.409, 19.598], [5.841, 0.454, 14.378], [3.018, 9.089, 19.242], [0.616, 5.023, 25.429], [9.367, 7.788, 23.663], [9.952, 7.25, 18.261], [7.62, 7.467, 25.483], [4.818, 9.2, 16.655], [7.617, 3.657, 23.955], [2.366, 7.786, 23.67], [7.776, 9.191, 21.703], [4.115, 8.905, 23.96], [10.542, 2.588, 20.306], [7.617, 10.275, 25.431], [0.615, 10.272, 25.426], [7.195, 4.758, 18.084], [2.366, 2.536, 23.668], [3.842, 8.843, 21.754], [4.762, 6.857, 17.733], [4.114, 7.466, 25.488], [5.8, 4.917, 21.358], [9.368, 2.539, 23.668], [6.043, 6.682, 20.344], [3.99, 6.15, 21.545], [2.218, 5.204, 21.321], [4.116, 3.656, 23.958], [4.239, 7.639, 20.22], [7.665, 4.344, 21.873], [2.292, 10.151, 21.16], [2.366, 6.316, 25.061], [5.866, 5.072, 23.474], [4.116, 2.216, 25.484], [4.118, 10.274, 25.433], [3.853, 2.672, 20.016], [7.615, 2.217, 25.481], [9.364, 10.316, 23.473], [2.695, 1.238, 18.892], [4.219, 10.418, 18.228], [9.367, 5.066, 23.472], [0.616, 2.214, 25.487], [0.714, 9.082, 21.96], [3.334, 5.472, 17.666], [7.463, 7.473, 17.874], [9.366, 6.319, 25.055], [8.489, 9.813, 19.341], [0.617, 8.902, 23.955], [2.369, 5.065, 23.477], [0.552, 9.611, 19.669], [0.986, 5.147, 15.202], [9.676, 3.604, 14.512], [4.365, 3.983, 18.482], [5.365, 1.388, 18.781], [2.606, 6.458, 19.394], [6.374, 3.011, 17.952], [8.907, 5.629, 18.279], [3.947, 0.699, 11.921], [7.306, 8.932, 15.478], [6.356, 0.806, 21.153], [1.863, 7.048, 13.894], [5.963, 5.067, 11.508], [8.283, 5.091, 11.562], [3.659, 5.226, 15.559], [4.297, 2.142, 14.508], [2.56, 8.812, 15.576], [0.439, 3.884, 21.866], [1.752, 1.923, 17.272], [9.747, 5.086, 16.792], [2.74, 10.511, 14.032], [3.998, 0.941, 21.09], [0.418, 4.946, 10.721], [9.313, 10.63, 17.31], [2.048, 3.648, 19.953], [7.824, 1.928, 17.727], [1.888, 6.787, 16.867], [5.962, 3.186, 20.245], [6.045, 6.399, 15.338], [7.413, 10.186, 13.962], [8.557, 6.647, 20.256], [2.021, 3.724, 16.95], [5.58, 2.876, 16.32], [-0.0, 2.129, 14.078], [10.704, 1.808, 18.406], [6.139, 7.771, 16.625]]}, "run_times": ["melt and quench of 2 cells with the learned potential PET-MAD, 64 runs (180 atoms): 2,250 to 5,180 s each on 4 vCPUs (AMD EPYC, Intel Xeon).", "r²SCAN relaxation, 128 runs (180 atoms): 137 to 967 s each on 16 vCPUs (AMD EPYC, Intel Xeon).", "HSE06 single point, 4 runs (180 atoms): 591 to 1,078 s each on 16 vCPUs (AMD EPYC, Intel Xeon)."]}